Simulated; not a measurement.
{"material": "amorphous Ti₀.₉Be₀.₁O₁.₉ on GaN", "family": "amorphous insulators on GaN and silicon carbide", "design": {"channel": "GaN", "host": "Ti", "guest": "Be", "share": 0.1, "nitrogen": 0}, "what": "one periodic stack of amorphous Ti₀.₉Be₀.₁O₁.₉ and GaN(0001), with two interfaces", "formula": "Be4Ga120Ti35H18N120O83", "method": "Quenched from the melt with the learned potential PET-MAD, and partly relaxed in r²SCAN with the channel's inner planes held. The barriers use this stack's line-up, HSE06 edges for the channel, and dielectric-dependent PBE0 edges for the vibrating glass. The channel is two mirrored halves, whose backs are capped with hydrogen and face each other across a gap.", "check_against_measurements": {"summary": "Barriers for holes were compared with 18 photoemission values from three groups, mostly of simple oxides on GaN. A change of insulator within one group's values was 0.63 eV off, against 1.03 eV for predicting no change, but among the metal oxides alone it was hardly better than predicting no change. Barriers for electrons failed the same check (1.6 eV off, no better than no change), and oxynitrides, the interface's own dipole and the other properties are unchecked.", "properties": {"barrier for holes": {"bar": "missed, with an error in a change of 0.63 eV, where 0.5 was allowed and predicting no change gives 1.03", "least_change_taken_as_resolved": "0.65 eV"}}, "failed": {"barrier for electrons": "an error in a change of 1.63 eV, against a bar of 0.50 and 1.60 for predicting no change"}}, "known_limit": "Against 12 measured cases on GaN and SiC, ten of this method's conduction edges were within about 0.8 eV, as often high as low. MgO's was about 3 eV too low, and that of an oxide of Al and Ti 1.5 eV too high. So a change in the barrier for electrons between insulators was no better than predicting none.", "caveats": ["By our own rule, a cell is partly crystallised if its cations' strongest Bragg peak is over half a perfect crystal's. Glassy ones have 0.15 to 0.4 of it, and some lie between.", "The hybrid's gaps of these glasses can miss those of real films by about 2 eV either way. Silica's is 9.9 eV against a measured 8.9 (Afanas'ev and Stesmans, 2000), and MgO's barriers on GaN are 2.3 eV for holes and 0.1 for electrons, against a measured 1.2 and 2.8 (Supardan and colleagues, 2019)."], "against_photoemission": "This very pair wasn't compared. In the check's TiO₂ on GaN, the insulator's conduction edge over the channel's valence edge is 0.53 eV above one group's measured value, and the barrier for holes is 0.34 eV above one group's measured value. This design may miss by another amount.", "quench_ps": 14.7, "partly_crystallised": false, "strongest_bragg_peak_of_the_cations": 0.207, "barriers_ev": {"electrons": 0.514, "holes": 1.072}, "r2scan_gap_at_one_k_point_ev": 1.857, "largest_force_left_ev_angstrom": 0.106, "structure_from_learned_potential": {"lattice_angstrom": [[9.567, 5.524, 0.0], [-9.567, 5.524, 0.0], [0.0, 0.0, 45.827]], "sites_fractional": [["Ga", 0.0043, 0.5037, 0.6091], ["Ga", 0.1683, 0.835, 0.6111], ["Ga", 0.9954, 0.9962, 0.614], ["Ga", 0.1688, 0.3357, 0.6133], ["Ga", 0.3322, 0.6678, 0.6127], ["Ga", 0.3329, 0.1693, 0.6114], ["Ga", 0.5016, 0.5003, 0.6129], ["Ga", 0.6652, 0.8342, 0.6111], ["Ga", 0.4981, 0.9988, 0.6115], ["Ga", 0.6696, 0.3369, 0.6104], ["Ga", 0.8315, 0.6671, 0.6103], ["Ga", 0.8332, 0.1699, 0.6126], ["N", 0.1695, 0.6702, 0.5969], ["N", 0.3346, 0.0041, 0.598], ["N", 0.161, 0.1645, 0.5994], ["N", 0.3356, 0.5015, 0.5989], ["N", 0.4987, 0.8321, 0.5977], ["N", 0.5013, 0.3348, 0.5978], ["N", 0.6637, 0.6676, 0.5975], ["N", 0.8327, 0.0025, 0.5989], ["N", 0.665, 0.1668, 0.5983], ["N", 0.8368, 0.5038, 0.5968], ["N", 0.0003, 0.8342, 0.5985], ["N", 0.0023, 0.333, 0.5979], ["Ga", 0.1677, 0.6675, 0.5549], ["Ga", 0.3339, 0.0009, 0.5555], ["Ga", 0.1652, 0.1662, 0.5562], ["Ga", 0.3338, 0.5003, 0.5561], ["Ga", 0.4995, 0.8327, 0.5554], ["Ga", 0.5001, 0.3338, 0.5554], ["Ga", 0.6655, 0.6664, 0.5552], ["Ga", 0.8337, 0.0006, 0.556], ["Ga", 0.6665, 0.1664, 0.5556], ["Ga", 0.8339, 0.5007, 0.5547], ["Ga", 0.0003, 0.8339, 0.5557], ["Ga", 0.0006, 0.3326, 0.5555], ["N", 0.0, 0.5, 0.5416], ["N", 0.1667, 0.8333, 0.5416], ["N", 0.0, 0.0, 0.5416], ["N", 0.1667, 0.3333, 0.5416], ["N", 0.3333, 0.6667, 0.5416], ["N", 0.3333, 0.1667, 0.5416], ["N", 0.5, 0.5, 0.5416], ["N", 0.6667, 0.8333, 0.5416], ["N", 0.5, 0.0, 0.5416], ["N", 0.6667, 0.3333, 0.5416], ["N", 0.8333, 0.6667, 0.5416], ["N", 0.8333, 0.1667, 0.5416], ["Ga", 0.0, 0.5, 0.4989], ["Ga", 0.1667, 0.8333, 0.4989], ["Ga", 0.0, 0.0, 0.4989], ["Ga", 0.1667, 0.3333, 0.4989], ["Ga", 0.3333, 0.6667, 0.4989], ["Ga", 0.3333, 0.1667, 0.4989], ["Ga", 0.5, 0.5, 0.4989], ["Ga", 0.6667, 0.8333, 0.4989], ["Ga", 0.5, 0.0, 0.4989], ["Ga", 0.6667, 0.3333, 0.4989], ["Ga", 0.8333, 0.6667, 0.4989], ["Ga", 0.8333, 0.1667, 0.4989], ["N", 0.1667, 0.6667, 0.4849], ["N", 0.3333, 1.0, 0.4849], ["N", 0.1667, 0.1667, 0.4849], ["N", 0.3333, 0.5, 0.4849], ["N", 0.5, 0.8333, 0.4849], ["N", 0.5, 0.3333, 0.4849], ["N", 0.6667, 0.6667, 0.4849], ["N", 0.8333, 1.0, 0.4849], ["N", 0.6667, 0.1667, 0.4849], ["N", 0.8333, 0.5, 0.4849], ["N", 0.0, 0.8333, 0.4849], ["N", 1.0, 0.3333, 0.4849], ["Ga", 0.1667, 0.6667, 0.4422], ["Ga", 0.3333, 1.0, 0.4422], ["Ga", 0.1667, 0.1667, 0.4422], ["Ga", 0.3333, 0.5, 0.4422], ["Ga", 0.5, 0.8333, 0.4422], ["Ga", 0.5, 0.3333, 0.4422], ["Ga", 0.6667, 0.6667, 0.4422], ["Ga", 0.8333, 1.0, 0.4422], ["Ga", 0.6667, 0.1667, 0.4422], ["Ga", 0.8333, 0.5, 0.4422], ["Ga", 0.0, 0.8333, 0.4422], ["Ga", 1.0, 0.3333, 0.4422], ["N", 0.0, 0.5, 0.4283], ["N", 0.1667, 0.8333, 0.4283], ["N", 0.0, 0.0, 0.4283], ["N", 0.1667, 0.3333, 0.4283], ["N", 0.3333, 0.6667, 0.4283], ["N", 0.3333, 0.1667, 0.4283], ["N", 0.5, 0.5, 0.4283], ["N", 0.6667, 0.8333, 0.4283], ["N", 0.5, 0.0, 0.4283], ["N", 0.6667, 0.3333, 0.4283], ["N", 0.8333, 0.6667, 0.4283], ["N", 0.8333, 0.1667, 0.4283], ["Ga", 0.0, 0.5, 0.3856], ["Ga", 0.1667, 0.8333, 0.3856], ["Ga", 0.0, 0.0, 0.3856], ["Ga", 0.1667, 0.3333, 0.3856], ["Ga", 0.3333, 0.6667, 0.3856], ["Ga", 0.3333, 0.1667, 0.3856], ["Ga", 0.5, 0.5, 0.3856], ["Ga", 0.6667, 0.8333, 0.3856], ["Ga", 0.5, 0.0, 0.3856], ["Ga", 0.6667, 0.3333, 0.3856], ["Ga", 0.8333, 0.6667, 0.3856], ["Ga", 0.8333, 0.1667, 0.3856], ["N", 0.1667, 0.6667, 0.3716], ["N", 0.3333, 1.0, 0.3716], ["N", 0.1667, 0.1667, 0.3716], ["N", 0.3333, 0.5, 0.3716], ["N", 0.5, 0.8333, 0.3716], ["N", 0.5, 0.3333, 0.3716], ["N", 0.6667, 0.6667, 0.3716], ["N", 0.8333, 1.0, 0.3716], ["N", 0.6667, 0.1667, 0.3716], ["N", 0.8333, 0.5, 0.3716], ["N", 0.0, 0.8333, 0.3716], ["N", 1.0, 0.3333, 0.3716], ["H", 0.3333, 1.0, 0.3493], ["H", 0.1667, 0.1667, 0.3493], ["H", 0.3333, 0.5, 0.3493], ["H", 0.5, 0.8333, 0.3493], ["H", 0.6667, 0.6667, 0.3493], ["H", 0.6667, 0.1667, 0.3493], ["H", 0.8333, 0.5, 0.3493], ["H", 0.0, 0.8333, 0.3493], ["H", 1.0, 0.3333, 0.3493], ["Ga", 0.0009, 0.5066, 0.9995], ["Ga", 0.1684, 0.8387, 0.0006], ["Ga", 0.9981, 0.0011, 0.0011], ["Ga", 0.1652, 0.3353, 0.0003], ["Ga", 0.3355, 0.6715, 0.0003], ["Ga", 0.3322, 0.168, 0.9998], ["Ga", 0.4997, 0.5, 0.9974], ["Ga", 0.6677, 0.8365, 0.9991], ["Ga", 0.5049, 0.0035, 0.9999], ["Ga", 0.6638, 0.3332, 0.9998], ["Ga", 0.8336, 0.6695, 0.9989], ["Ga", 0.8329, 0.1696, 0.0003], ["N", 0.1687, 0.6715, 0.0142], ["N", 0.3371, 0.0035, 0.0136], ["N", 0.1663, 0.1681, 0.0143], ["N", 0.3346, 0.5018, 0.0127], ["N", 0.503, 0.8361, 0.0143], ["N", 0.4975, 0.3351, 0.014], ["N", 0.6648, 0.6667, 0.0124], ["N", 0.8324, 0.0022, 0.0146], ["N", 0.6688, 0.1713, 0.0145], ["N", 0.8304, 0.5014, 0.0133], ["N", 0.9994, 0.835, 0.0146], ["N", 0.9992, 0.3393, 0.0138], ["Ga", 0.167, 0.6672, 0.0565], ["Ga", 0.3343, 0.0006, 0.0563], ["Ga", 0.1668, 0.1668, 0.0566], ["Ga", 0.3342, 0.5002, 0.0559], ["Ga", 0.5009, 0.8339, 0.0565], ["Ga", 0.4997, 0.3339, 0.0562], ["Ga", 0.6662, 0.6664, 0.0556], ["Ga", 0.8329, 0.0001, 0.0567], ["Ga", 0.6671, 0.1674, 0.0566], ["Ga", 0.8328, 0.5001, 0.056], ["Ga", 0.9997, 0.8332, 0.0567], ["Ga", 0.9997, 0.3342, 0.0563], ["N", 0.0, 0.5, 0.0706], ["N", 0.1667, 0.8333, 0.0706], ["N", 0.0, 0.0, 0.0706], ["N", 0.1667, 0.3333, 0.0706], ["N", 0.3333, 0.6667, 0.0706], ["N", 0.3333, 0.1667, 0.0706], ["N", 0.5, 0.5, 0.0706], ["N", 0.6667, 0.8333, 0.0706], ["N", 0.5, 0.0, 0.0706], ["N", 0.6667, 0.3333, 0.0706], ["N", 0.8333, 0.6667, 0.0706], ["N", 0.8333, 0.1667, 0.0706], ["Ga", 0.0, 0.5, 0.1133], ["Ga", 0.1667, 0.8333, 0.1133], ["Ga", 0.0, 0.0, 0.1133], ["Ga", 0.1667, 0.3333, 0.1133], ["Ga", 0.3333, 0.6667, 0.1133], ["Ga", 0.3333, 0.1667, 0.1133], ["Ga", 0.5, 0.5, 0.1133], ["Ga", 0.6667, 0.8333, 0.1133], ["Ga", 0.5, 0.0, 0.1133], ["Ga", 0.6667, 0.3333, 0.1133], ["Ga", 0.8333, 0.6667, 0.1133], ["Ga", 0.8333, 0.1667, 0.1133], ["N", 0.1667, 0.6667, 0.1273], ["N", 0.3333, 1.0, 0.1273], ["N", 0.1667, 0.1667, 0.1273], ["N", 0.3333, 0.5, 0.1273], ["N", 0.5, 0.8333, 0.1273], ["N", 0.5, 0.3333, 0.1273], ["N", 0.6667, 0.6667, 0.1273], ["N", 0.8333, 1.0, 0.1273], ["N", 0.6667, 0.1667, 0.1273], ["N", 0.8333, 0.5, 0.1273], ["N", 0.0, 0.8333, 0.1273], ["N", 1.0, 0.3333, 0.1273], ["Ga", 0.1667, 0.6667, 0.17], ["Ga", 0.3333, 1.0, 0.17], ["Ga", 0.1667, 0.1667, 0.17], ["Ga", 0.3333, 0.5, 0.17], ["Ga", 0.5, 0.8333, 0.17], ["Ga", 0.5, 0.3333, 0.17], ["Ga", 0.6667, 0.6667, 0.17], ["Ga", 0.8333, 1.0, 0.17], ["Ga", 0.6667, 0.1667, 0.17], ["Ga", 0.8333, 0.5, 0.17], ["Ga", 0.0, 0.8333, 0.17], ["Ga", 1.0, 0.3333, 0.17], ["N", 0.0, 0.5, 0.184], ["N", 0.1667, 0.8333, 0.184], ["N", 0.0, 0.0, 0.184], ["N", 0.1667, 0.3333, 0.184], ["N", 0.3333, 0.6667, 0.184], ["N", 0.3333, 0.1667, 0.184], ["N", 0.5, 0.5, 0.184], ["N", 0.6667, 0.8333, 0.184], ["N", 0.5, 0.0, 0.184], ["N", 0.6667, 0.3333, 0.184], ["N", 0.8333, 0.6667, 0.184], ["N", 0.8333, 0.1667, 0.184], ["Ga", 0.0, 0.5, 0.2267], ["Ga", 0.1667, 0.8333, 0.2267], ["Ga", 0.0, 0.0, 0.2267], ["Ga", 0.1667, 0.3333, 0.2267], ["Ga", 0.3333, 0.6667, 0.2267], ["Ga", 0.3333, 0.1667, 0.2267], ["Ga", 0.5, 0.5, 0.2267], ["Ga", 0.6667, 0.8333, 0.2267], ["Ga", 0.5, 0.0, 0.2267], ["Ga", 0.6667, 0.3333, 0.2267], ["Ga", 0.8333, 0.6667, 0.2267], ["Ga", 0.8333, 0.1667, 0.2267], ["N", 0.1667, 0.6667, 0.2407], ["N", 0.3333, 1.0, 0.2407], ["N", 0.1667, 0.1667, 0.2407], ["N", 0.3333, 0.5, 0.2407], ["N", 0.5, 0.8333, 0.2407], ["N", 0.5, 0.3333, 0.2407], ["N", 0.6667, 0.6667, 0.2407], ["N", 0.8333, 1.0, 0.2407], ["N", 0.6667, 0.1667, 0.2407], ["N", 0.8333, 0.5, 0.2407], ["N", 0.0, 0.8333, 0.2407], ["N", 1.0, 0.3333, 0.2407], ["H", 0.3333, 1.0, 0.2629], ["H", 0.1667, 0.1667, 0.2629], ["H", 0.3333, 0.5, 0.2629], ["H", 0.5, 0.8333, 0.2629], ["H", 0.6667, 0.6667, 0.2629], ["H", 0.6667, 0.1667, 0.2629], ["H", 0.8333, 0.5, 0.2629], ["H", 0.0, 0.8333, 0.2629], ["H", 1.0, 0.3333, 0.2629], ["O", 0.4948, 0.6855, 0.7434], ["O", 0.2327, 0.866, 0.7573], ["Ti", 0.1999, 0.9439, 0.7905], ["Ti", 0.1848, 0.512, 0.6768], ["O", 0.5457, 0.0152, 0.9612], ["O", 0.2276, 0.1807, 0.7051], ["O", 0.0966, 0.2175, 0.805], ["O", 0.1194, 0.1381, 0.9166], ["O", 0.3257, 0.1993, 0.6506], ["Ti", 0.8309, 0.8522, 0.934], ["O", 0.1698, 0.3395, 0.7584], ["O", 0.6859, 0.4827, 0.7515], ["O", 0.0286, 0.5739, 0.8493], ["O", 0.6363, 0.2456, 0.7425], ["O", 0.1871, 0.4022, 0.8593], ["Ti", 0.1692, 0.0154, 0.934], ["O", 0.3798, 0.5941, 0.9067], ["O", 0.9606, 0.6208, 0.7378], ["Ti", 0.8502, 0.1878, 0.8816], ["O", 0.6047, 0.4089, 0.9031], ["Ti", 0.3585, 0.7314, 0.9239], ["O", 0.3114, 0.667, 0.6528], ["Ti", 0.1892, 0.2771, 0.8877], ["O", 0.8583, 0.7027, 0.9588], ["O", 0.3262, 0.1686, 0.9589], ["O", 0.7732, 0.87, 0.7124], ["Ti", 0.8779, 0.3583, 0.671], ["O", 0.2746, 0.6934, 0.8633], ["O", 0.1781, 0.8825, 0.8623], ["O", 0.52, 0.872, 0.698], ["O", 0.8356, 0.1551, 0.9599], ["O", 0.8663, 0.9052, 0.8107], ["O", 0.9383, 0.6144, 0.9008], ["Ti", 0.611, 0.857, 0.7291], ["O", 0.6331, 0.9909, 0.7553], ["Ti", 0.9254, 0.0789, 0.8209], ["O", 0.6639, 0.8411, 0.6529], ["Ti", 0.2604, 0.2509, 0.7779], ["Ti", 0.1326, 0.7181, 0.8772], ["O", 0.1969, 0.1573, 0.8607], ["Ti", 0.0135, 0.6999, 0.9403], ["O", 0.5209, 0.5373, 0.8621], ["Ti", 0.2176, 0.0352, 0.7256], ["O", 0.2032, 0.3681, 0.6539], ["O", 0.4139, 0.4125, 0.754], ["O", 0.3069, 0.0626, 0.9057], ["Be", 0.5741, 0.9011, 0.6667], ["O", 0.7897, 0.6625, 0.6497], ["Be", 0.4897, 0.1526, 0.8237], ["O", 0.3124, 0.9796, 0.7021], ["O", 0.3666, 0.1684, 0.7535], ["O", 0.1293, 0.3136, 0.9611], ["Be", 0.5983, 0.3284, 0.8739], ["O", 0.4988, 0.4732, 0.9562], ["O", 0.8466, 0.1508, 0.7946], ["Ti", 0.4929, 0.3212, 0.9403], ["Be", 0.7232, 0.5637, 0.7813], ["Ti", 0.3312, 0.5193, 0.7414], ["O", 0.2077, 0.6888, 0.7], ["Ti", 0.8682, 0.447, 0.8328], ["O", 0.8423, 0.2854, 0.8499], ["Ti", 0.8121, 0.4243, 0.7382], ["O", 0.8477, 0.7129, 0.854], ["O", 0.4917, 0.198, 0.8565], ["O", 0.6244, 0.3146, 0.9603], ["O", 0.2088, 0.5865, 0.7535], ["O", 0.5204, 0.8756, 0.9123], ["Ti", 0.328, 0.3153, 0.6767], ["Ti", 0.5021, 0.5396, 0.9015], ["Ti", 0.3195, 0.8558, 0.6758], ["O", 0.7054, 0.1469, 0.9049], ["O", 0.0497, 0.4487, 0.8075], ["Ti", 0.4727, 0.5115, 0.8232], ["O", 0.8282, 0.731, 0.7694], ["Ti", 0.6613, 0.011, 0.9348], ["O", 0.3496, 0.6931, 0.9611], ["O", 0.3076, 0.4837, 0.7024], ["O", 0.1971, 0.8468, 0.6506], ["Ti", 0.8036, 0.8192, 0.673], ["O", 0.8279, 0.1979, 0.6523], ["O", 0.8278, 0.5358, 0.8021], ["O", 0.4894, 0.9601, 0.651], ["O", 0.3323, 0.0449, 0.8175], ["O", 0.1385, 0.0499, 0.7714], ["O", 0.7023, 0.6839, 0.9082], ["O", 0.0151, 0.2807, 0.9034], ["O", 0.7847, 0.4161, 0.6995], ["Ti", 0.1553, 0.697, 0.7379], ["O", 0.9938, 0.0095, 0.9604], ["Ti", 0.2009, 0.5417, 0.8387], ["O", 0.6385, 0.5988, 0.8048], ["Ti", 0.6956, 0.1595, 0.7722], ["O", 0.6926, 0.8499, 0.9587], ["O", 0.1925, 0.7363, 0.9156], ["Ti", 0.8669, 0.7418, 0.8151], ["O", 0.1575, 0.8651, 0.9607], ["O", 0.006, 0.5616, 0.9612], ["O", 0.9483, 0.9478, 0.6535], ["O", 0.0188, 0.3938, 0.6966], ["O", 0.5118, 0.4784, 0.6535], ["Ti", 0.6696, 0.491, 0.6736], ["Ti", 0.8727, 0.744, 0.7324], ["O", 0.508, 0.3624, 0.6997], ["Ti", 0.296, 0.0705, 0.8662], ["O", 0.0075, 0.8645, 0.9179], ["Ti", 0.0218, 0.3166, 0.7827], ["O", 0.7119, 0.3795, 0.6497], ["O", 0.8757, 0.0676, 0.8578], ["O", 0.7575, 0.6466, 0.7003], ["O", 0.0211, 0.4964, 0.6491], ["O", 0.3804, 0.3304, 0.8082], ["O", 0.8327, 0.9999, 0.9159], ["O", 0.731, 0.4419, 0.8578], ["O", 0.0521, 0.8066, 0.8079], ["O", 0.358, 0.3501, 0.9053], ["Ti", 0.5141, 0.3275, 0.7384], ["O", 0.8828, 0.3253, 0.7575], ["Ti", 0.7805, 0.5946, 0.8852], ["Ti", 0.9965, 0.179, 0.9404], ["O", 0.0336, 0.8876, 0.7196], ["O", 0.3525, 0.5753, 0.815], ["O", 0.6081, 0.1818, 0.8021]]}, "structure_after_r2scan": {"lattice_angstrom": [[9.567, 5.524, 0.0], [-9.567, 5.524, 0.0], [0.0, 0.0, 45.827]], "sites_fractional": [["Ga", 0.0042, 0.5014, 0.6096], ["Ga", 0.1679, 0.8326, 0.6115], ["Ga", 0.9949, 0.9936, 0.6145], ["Ga", 0.169, 0.3334, 0.6137], ["Ga", 0.3319, 0.6649, 0.613], ["Ga", 0.333, 0.1669, 0.6118], ["Ga", 0.5017, 0.4979, 0.6135], ["Ga", 0.6649, 0.8315, 0.6112], ["Ga", 0.4983, 0.996, 0.6121], ["Ga", 0.6693, 0.3343, 0.6105], ["Ga", 0.8315, 0.6646, 0.6104], ["Ga", 0.8334, 0.1677, 0.6129], ["N", 0.1693, 0.6679, 0.5972], ["N", 0.3348, 0.0016, 0.5984], ["N", 0.1611, 0.1623, 0.5997], ["N", 0.3356, 0.4991, 0.5992], ["N", 0.4985, 0.8297, 0.5979], ["N", 0.5012, 0.3328, 0.598], ["N", 0.6637, 0.6652, 0.5977], ["N", 0.8326, 0.0002, 0.5991], ["N", 0.6649, 0.1642, 0.5986], ["N", 0.837, 0.5015, 0.597], ["N", 0.0003, 0.8322, 0.5986], ["N", 0.0026, 0.3312, 0.5982], ["Ga", 0.1676, 0.6672, 0.5551], ["Ga", 0.334, 0.0006, 0.5557], ["Ga", 0.1651, 0.166, 0.5564], ["Ga", 0.3339, 0.5001, 0.5563], ["Ga", 0.4995, 0.8324, 0.5555], ["Ga", 0.5001, 0.3337, 0.5556], ["Ga", 0.6654, 0.6661, 0.5554], ["Ga", 0.8337, 0.0004, 0.5561], ["Ga", 0.6664, 0.166, 0.5557], ["Ga", 0.834, 0.5006, 0.5548], ["Ga", 0.0003, 0.8337, 0.5558], ["Ga", 0.0007, 0.3325, 0.5557], ["N", 0.0, 0.5, 0.5416], ["N", 0.1667, 0.8333, 0.5416], ["N", 0.0, 0.0, 0.5416], ["N", 0.1667, 0.3333, 0.5416], ["N", 0.3333, 0.6667, 0.5416], ["N", 0.3333, 0.1667, 0.5416], ["N", 0.5, 0.5, 0.5416], ["N", 0.6667, 0.8333, 0.5416], ["N", 0.5, 0.0, 0.5416], ["N", 0.6667, 0.3333, 0.5416], ["N", 0.8333, 0.6667, 0.5416], ["N", 0.8333, 0.1667, 0.5416], ["Ga", 0.0, 0.5, 0.4989], ["Ga", 0.1667, 0.8333, 0.4989], ["Ga", 0.0, 0.0, 0.4989], ["Ga", 0.1667, 0.3333, 0.4989], ["Ga", 0.3333, 0.6667, 0.4989], ["Ga", 0.3333, 0.1667, 0.4989], ["Ga", 0.5, 0.5, 0.4989], ["Ga", 0.6667, 0.8333, 0.4989], ["Ga", 0.5, 0.0, 0.4989], ["Ga", 0.6667, 0.3333, 0.4989], ["Ga", 0.8333, 0.6667, 0.4989], ["Ga", 0.8333, 0.1667, 0.4989], ["N", 0.1667, 0.6667, 0.4849], ["N", 0.3333, 1.0, 0.4849], ["N", 0.1667, 0.1667, 0.4849], ["N", 0.3333, 0.5, 0.4849], ["N", 0.5, 0.8333, 0.4849], ["N", 0.5, 0.3333, 0.4849], ["N", 0.6667, 0.6667, 0.4849], ["N", 0.8333, 1.0, 0.4849], ["N", 0.6667, 0.1667, 0.4849], ["N", 0.8333, 0.5, 0.4849], ["N", 0.0, 0.8333, 0.4849], ["N", 1.0, 0.3333, 0.4849], ["Ga", 0.1667, 0.6667, 0.4422], ["Ga", 0.3333, 1.0, 0.4422], ["Ga", 0.1667, 0.1667, 0.4422], ["Ga", 0.3333, 0.5, 0.4422], ["Ga", 0.5, 0.8333, 0.4422], ["Ga", 0.5, 0.3333, 0.4422], ["Ga", 0.6667, 0.6667, 0.4422], ["Ga", 0.8333, 1.0, 0.4422], ["Ga", 0.6667, 0.1667, 0.4422], ["Ga", 0.8333, 0.5, 0.4422], ["Ga", 0.0, 0.8333, 0.4422], ["Ga", 1.0, 0.3333, 0.4422], ["N", 0.0, 0.5, 0.4283], ["N", 0.1667, 0.8333, 0.4283], ["N", 0.0, 0.0, 0.4283], ["N", 0.1667, 0.3333, 0.4283], ["N", 0.3333, 0.6667, 0.4283], ["N", 0.3333, 0.1667, 0.4283], ["N", 0.5, 0.5, 0.4283], ["N", 0.6667, 0.8333, 0.4283], ["N", 0.5, 0.0, 0.4283], ["N", 0.6667, 0.3333, 0.4283], ["N", 0.8333, 0.6667, 0.4283], ["N", 0.8333, 0.1667, 0.4283], ["Ga", 0.0, 0.5, 0.3856], ["Ga", 0.1667, 0.8333, 0.3856], ["Ga", 0.0, 0.0, 0.3856], ["Ga", 0.1667, 0.3333, 0.3856], ["Ga", 0.3333, 0.6667, 0.3856], ["Ga", 0.3333, 0.1667, 0.3856], ["Ga", 0.5, 0.5, 0.3856], ["Ga", 0.6667, 0.8333, 0.3856], ["Ga", 0.5, 0.0, 0.3856], ["Ga", 0.6667, 0.3333, 0.3856], ["Ga", 0.8333, 0.6667, 0.3856], ["Ga", 0.8333, 0.1667, 0.3856], ["N", 0.1667, 0.6667, 0.3716], ["N", 0.3333, 1.0, 0.3716], ["N", 0.1667, 0.1667, 0.3716], ["N", 0.3333, 0.5, 0.3716], ["N", 0.5, 0.8333, 0.3716], ["N", 0.5, 0.3333, 0.3716], ["N", 0.6667, 0.6667, 0.3716], ["N", 0.8333, 1.0, 0.3716], ["N", 0.6667, 0.1667, 0.3716], ["N", 0.8333, 0.5, 0.3716], ["N", 0.0, 0.8333, 0.3716], ["N", 1.0, 0.3333, 0.3716], ["H", 0.3333, 1.0, 0.3493], ["H", 0.1667, 0.1667, 0.3493], ["H", 0.3333, 0.5, 0.3493], ["H", 0.5, 0.8333, 0.3493], ["H", 0.6667, 0.6667, 0.3493], ["H", 0.6667, 0.1667, 0.3493], ["H", 0.8333, 0.5, 0.3493], ["H", 0.0, 0.8333, 0.3493], ["H", 1.0, 0.3333, 0.3493], ["Ga", 0.0003, 0.5051, 0.0002], ["Ga", 0.1682, 0.8372, 0.001], ["Ga", 0.9978, 0.9996, 0.0013], ["Ga", 0.1646, 0.3335, 0.0004], ["Ga", 0.3352, 0.6702, 0.0005], ["Ga", 0.3316, 0.1662, 0.0002], ["Ga", 0.4995, 0.4981, 0.9973], ["Ga", 0.6678, 0.8349, 0.9993], ["Ga", 0.5051, 0.002, 0.0001], ["Ga", 0.6637, 0.3316, 0.0004], ["Ga", 0.8338, 0.6685, 0.9996], ["Ga", 0.8328, 0.1675, 0.0002], ["N", 0.1687, 0.6704, 0.0143], ["N", 0.3375, 0.0023, 0.0136], ["N", 0.1661, 0.1668, 0.0143], ["N", 0.3345, 0.5005, 0.0125], ["N", 0.503, 0.8345, 0.0144], ["N", 0.4972, 0.3338, 0.014], ["N", 0.6643, 0.6649, 0.0125], ["N", 0.8323, 0.0007, 0.0147], ["N", 0.6692, 0.1697, 0.0146], ["N", 0.8301, 0.5002, 0.0136], ["N", 0.9996, 0.8341, 0.0148], ["N", 0.999, 0.3375, 0.0138], ["Ga", 0.1671, 0.6672, 0.0567], ["Ga", 0.3343, 0.0005, 0.0564], ["Ga", 0.1667, 0.1666, 0.0567], ["Ga", 0.3342, 0.5, 0.0558], ["Ga", 0.5009, 0.8338, 0.0565], ["Ga", 0.4995, 0.3338, 0.0563], ["Ga", 0.666, 0.6662, 0.0557], ["Ga", 0.8329, 0.9999, 0.0567], ["Ga", 0.6672, 0.1672, 0.0567], ["Ga", 0.8327, 0.5, 0.0563], ["Ga", 0.9997, 0.8333, 0.0569], ["Ga", 0.9995, 0.3339, 0.0564], ["N", 0.0, 0.5, 0.0706], ["N", 0.1667, 0.8333, 0.0706], ["N", 0.0, 0.0, 0.0706], ["N", 0.1667, 0.3333, 0.0706], ["N", 0.3333, 0.6667, 0.0706], ["N", 0.3333, 0.1667, 0.0706], ["N", 0.5, 0.5, 0.0706], ["N", 0.6667, 0.8333, 0.0706], ["N", 0.5, 0.0, 0.0706], ["N", 0.6667, 0.3333, 0.0706], ["N", 0.8333, 0.6667, 0.0706], ["N", 0.8333, 0.1667, 0.0706], ["Ga", 0.0, 0.5, 0.1133], ["Ga", 0.1667, 0.8333, 0.1133], ["Ga", 0.0, 0.0, 0.1133], ["Ga", 0.1667, 0.3333, 0.1133], ["Ga", 0.3333, 0.6667, 0.1133], ["Ga", 0.3333, 0.1667, 0.1133], ["Ga", 0.5, 0.5, 0.1133], ["Ga", 0.6667, 0.8333, 0.1133], ["Ga", 0.5, 0.0, 0.1133], ["Ga", 0.6667, 0.3333, 0.1133], ["Ga", 0.8333, 0.6667, 0.1133], ["Ga", 0.8333, 0.1667, 0.1133], ["N", 0.1667, 0.6667, 0.1273], ["N", 0.3333, 1.0, 0.1273], ["N", 0.1667, 0.1667, 0.1273], ["N", 0.3333, 0.5, 0.1273], ["N", 0.5, 0.8333, 0.1273], ["N", 0.5, 0.3333, 0.1273], ["N", 0.6667, 0.6667, 0.1273], ["N", 0.8333, 1.0, 0.1273], ["N", 0.6667, 0.1667, 0.1273], ["N", 0.8333, 0.5, 0.1273], ["N", 0.0, 0.8333, 0.1273], ["N", 1.0, 0.3333, 0.1273], ["Ga", 0.1667, 0.6667, 0.17], ["Ga", 0.3333, 1.0, 0.17], ["Ga", 0.1667, 0.1667, 0.17], ["Ga", 0.3333, 0.5, 0.17], ["Ga", 0.5, 0.8333, 0.17], ["Ga", 0.5, 0.3333, 0.17], ["Ga", 0.6667, 0.6667, 0.17], ["Ga", 0.8333, 1.0, 0.17], ["Ga", 0.6667, 0.1667, 0.17], ["Ga", 0.8333, 0.5, 0.17], ["Ga", 0.0, 0.8333, 0.17], ["Ga", 1.0, 0.3333, 0.17], ["N", 0.0, 0.5, 0.184], ["N", 0.1667, 0.8333, 0.184], ["N", 0.0, 0.0, 0.184], ["N", 0.1667, 0.3333, 0.184], ["N", 0.3333, 0.6667, 0.184], ["N", 0.3333, 0.1667, 0.184], ["N", 0.5, 0.5, 0.184], ["N", 0.6667, 0.8333, 0.184], ["N", 0.5, 0.0, 0.184], ["N", 0.6667, 0.3333, 0.184], ["N", 0.8333, 0.6667, 0.184], ["N", 0.8333, 0.1667, 0.184], ["Ga", 0.0, 0.5, 0.2267], ["Ga", 0.1667, 0.8333, 0.2267], ["Ga", 0.0, 0.0, 0.2267], ["Ga", 0.1667, 0.3333, 0.2267], ["Ga", 0.3333, 0.6667, 0.2267], ["Ga", 0.3333, 0.1667, 0.2267], ["Ga", 0.5, 0.5, 0.2267], ["Ga", 0.6667, 0.8333, 0.2267], ["Ga", 0.5, 0.0, 0.2267], ["Ga", 0.6667, 0.3333, 0.2267], ["Ga", 0.8333, 0.6667, 0.2267], ["Ga", 0.8333, 0.1667, 0.2267], ["N", 0.1667, 0.6667, 0.2407], ["N", 0.3333, 1.0, 0.2407], ["N", 0.1667, 0.1667, 0.2407], ["N", 0.3333, 0.5, 0.2407], ["N", 0.5, 0.8333, 0.2407], ["N", 0.5, 0.3333, 0.2407], ["N", 0.6667, 0.6667, 0.2407], ["N", 0.8333, 1.0, 0.2407], ["N", 0.6667, 0.1667, 0.2407], ["N", 0.8333, 0.5, 0.2407], ["N", 0.0, 0.8333, 0.2407], ["N", 1.0, 0.3333, 0.2407], ["H", 0.3333, 1.0, 0.2629], ["H", 0.1667, 0.1667, 0.2629], ["H", 0.3333, 0.5, 0.2629], ["H", 0.5, 0.8333, 0.2629], ["H", 0.6667, 0.6667, 0.2629], ["H", 0.6667, 0.1667, 0.2629], ["H", 0.8333, 0.5, 0.2629], ["H", 0.0, 0.8333, 0.2629], ["H", 1.0, 0.3333, 0.2629], ["O", 0.4947, 0.6744, 0.7441], ["O", 0.2327, 0.8562, 0.7571], ["Ti", 0.2025, 0.9323, 0.7912], ["Ti", 0.1838, 0.5047, 0.6772], ["O", 0.5469, 0.0101, 0.9615], ["O", 0.2344, 0.1758, 0.7061], ["O", 0.0935, 0.2076, 0.806], ["O", 0.1192, 0.1299, 0.9166], ["O", 0.3263, 0.1913, 0.6513], ["Ti", 0.8311, 0.8446, 0.934], ["O", 0.1684, 0.3312, 0.7594], ["O", 0.68, 0.4673, 0.7529], ["O", 0.0241, 0.5574, 0.851], ["O", 0.6332, 0.2334, 0.7424], ["O", 0.1911, 0.3975, 0.8598], ["Ti", 0.1718, 0.0088, 0.934], ["O", 0.3765, 0.5821, 0.9081], ["O", 0.9572, 0.6096, 0.738], ["Ti", 0.8485, 0.1713, 0.8818], ["O", 0.6017, 0.3964, 0.9036], ["Ti", 0.3546, 0.7221, 0.9238], ["O", 0.3123, 0.662, 0.6532], ["Ti", 0.1882, 0.2659, 0.8874], ["O", 0.8575, 0.698, 0.9596], ["O", 0.3248, 0.1624, 0.9592], ["O", 0.773, 0.8553, 0.7132], ["Ti", 0.8776, 0.3524, 0.6712], ["O", 0.2726, 0.6855, 0.8642], ["O", 0.1694, 0.8714, 0.8635], ["O", 0.5166, 0.8569, 0.6981], ["O", 0.8367, 0.1483, 0.9601], ["O", 0.8707, 0.8926, 0.8108], ["O", 0.9334, 0.6061, 0.902], ["Ti", 0.6093, 0.8442, 0.7291], ["O", 0.6322, 0.9781, 0.7551], ["Ti", 0.9217, 0.0648, 0.8206], ["O", 0.6618, 0.8324, 0.653], ["Ti", 0.258, 0.241, 0.7792], ["Ti", 0.1273, 0.7069, 0.8777], ["O", 0.2011, 0.1481, 0.8607], ["Ti", 0.0113, 0.6929, 0.9409], ["O", 0.5214, 0.5278, 0.8626], ["Ti", 0.2221, 0.026, 0.726], ["O", 0.203, 0.3613, 0.6544], ["O", 0.41, 0.4, 0.7542], ["O", 0.309, 0.0538, 0.9061], ["Be", 0.5689, 0.8876, 0.6668], ["O", 0.7903, 0.657, 0.6498], ["Be", 0.491, 0.1369, 0.8248], ["O", 0.3139, 0.9681, 0.7025], ["O", 0.3663, 0.1555, 0.7545], ["O", 0.1299, 0.3063, 0.9613], ["Be", 0.5992, 0.3143, 0.8748], ["O", 0.4984, 0.4658, 0.9561], ["O", 0.8441, 0.1385, 0.7943], ["Ti", 0.4927, 0.3127, 0.9406], ["Be", 0.7215, 0.5539, 0.782], ["Ti", 0.3287, 0.5088, 0.7419], ["O", 0.2054, 0.6789, 0.7], ["Ti", 0.8674, 0.4317, 0.8333], ["O", 0.842, 0.27, 0.85], ["Ti", 0.8086, 0.4142, 0.7385], ["O", 0.8484, 0.7011, 0.8541], ["O", 0.4942, 0.1841, 0.8574], ["O", 0.6238, 0.3082, 0.961], ["O", 0.2085, 0.5794, 0.7538], ["O", 0.5189, 0.8646, 0.9131], ["Ti", 0.3294, 0.3086, 0.677], ["Ti", 0.4997, 0.5295, 0.9024], ["Ti", 0.3164, 0.8445, 0.6754], ["O", 0.7066, 0.1372, 0.9052], ["O", 0.0491, 0.4378, 0.8084], ["Ti", 0.4722, 0.5034, 0.8239], ["O", 0.8269, 0.717, 0.7696], ["Ti", 0.6603, 0.0007, 0.9355], ["O", 0.3468, 0.6897, 0.9611], ["O", 0.3046, 0.4748, 0.7029], ["O", 0.1922, 0.8381, 0.651], ["Ti", 0.8022, 0.8094, 0.6726], ["O", 0.8279, 0.1916, 0.6527], ["O", 0.8257, 0.5255, 0.8032], ["O", 0.4877, 0.9517, 0.6515], ["O", 0.334, 0.0284, 0.819], ["O", 0.1402, 0.0406, 0.7739], ["O", 0.7008, 0.672, 0.9089], ["O", 0.013, 0.2692, 0.903], ["O", 0.7824, 0.4065, 0.6995], ["Ti", 0.1519, 0.687, 0.7379], ["O", 0.9926, 0.004, 0.9607], ["Ti", 0.2021, 0.535, 0.8391], ["O", 0.6369, 0.5888, 0.8055], ["Ti", 0.6934, 0.1478, 0.7722], ["O", 0.6927, 0.8459, 0.959], ["O", 0.1886, 0.7295, 0.916], ["Ti", 0.8707, 0.7283, 0.8155], ["O", 0.1562, 0.8592, 0.961], ["O", 0.0046, 0.5563, 0.9618], ["O", 0.9468, 0.9419, 0.6539], ["O", 0.0176, 0.3861, 0.697], ["O", 0.511, 0.4737, 0.6541], ["Ti", 0.6681, 0.4819, 0.674], ["Ti", 0.8705, 0.7401, 0.7324], ["O", 0.5094, 0.3564, 0.6996], ["Ti", 0.2966, 0.0585, 0.8663], ["O", 0.0061, 0.859, 0.9185], ["Ti", 0.0191, 0.3059, 0.7832], ["O", 0.7112, 0.3727, 0.6497], ["O", 0.8778, 0.052, 0.8579], ["O", 0.7582, 0.6355, 0.7004], ["O", 0.0212, 0.4922, 0.6497], ["O", 0.3771, 0.32, 0.8093], ["O", 0.8318, 0.9913, 0.9158], ["O", 0.7322, 0.4274, 0.8589], ["O", 0.0569, 0.792, 0.8085], ["O", 0.3554, 0.3408, 0.9055], ["Ti", 0.5103, 0.315, 0.7387], ["O", 0.8786, 0.318, 0.7589], ["Ti", 0.7763, 0.5823, 0.8853], ["Ti", 0.9974, 0.1715, 0.9407], ["O", 0.037, 0.8819, 0.7214], ["O", 0.3553, 0.571, 0.8157], ["O", 0.6077, 0.1687, 0.8025]]}, "definitions": "The barrier for holes is the channel's valence edge less the insulator's, and that for electrons is the insulator's conduction edge less the channel's. By our own rule, the glass's valence edge passes over one filled level for every 20 anions, which in oxides usually puts it 0.2 to 0.7 eV under the highest, and with nitrogen can put it further. Its conduction edge passes over up to as many empty levels that are spread over fewer than ten atoms.", "run_times": ["r²SCAN and HSE06 on the channel's crystal (4 atoms): 11 s on 16 vCPUs (Intel Xeon).", "melt, quench and vibrations of the glass with PET-MAD, 6 runs (107 atoms): 1,165 to 1,491 s each on 4 vCPUs (Intel Xeon).", "r²SCAN relaxation of the glass in the DFT code, 6 runs (107 atoms): 322 to 724 s each on 16 vCPUs (Intel Xeon).", "levels of the glass in the DFT code, once with HSE06 and twice with dielectric-dependent PBE0, 6 runs (107 atoms): 495 to 967 s each on 16 vCPUs (Intel Xeon).", "melt and quench of the insulator on the channel with PET-MAD, 10 runs (290 atoms): 1,353 to 1,752 s each on 16 vCPUs (AMD EPYC).", "r²SCAN relaxation of the stack in the DFT code, 10 runs (380 atoms): 423 to 1,025 s each on 16 vCPUs (Intel Xeon)."]}